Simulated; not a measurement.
{"formula": "RbSn3As3", "space_group": "Pnma", "property": "orbital make-up of the electronic states", "method": {"name": "r²SCAN+rVV10, with Löwdin's projections of the states", "program": "our DFT code", "known_error": "In our tests on 61 crystals, our DFT code and VASP agreed within 0.05 eV on a centre and 1 point on a share nine times in ten, but another choice of orbitals often changes a share by 10 to 60% of itself, and typically moves a centre by 0.1 eV, or by 0.3 for an early metal's d and 0.7 for a metal's p."}, "notes": ["Our DFT code projects the states on free atoms' orbitals, made orthogonal by Löwdin's method, and our own script averages over energy, so counts and shares are approximate.", "A shell's centre is the mean energy of the middle 80% of its filled states, over all its element's atoms, and its marks are the means around their 10% and 90% points. Its count includes its share of the bonds, so a formally empty shell has one too.", "Energies are from the valence-band top, and states are counted down to −17 eV. A shell may have gaps between its marks, so its centre is a mean and needn't be a level. Weight in a distant band can pull a mark far out, and the centre too.", "The shares of the highest filled and the lowest empty state are means over any states that are degenerate with them. Those within 0.3 eV can differ, since a flatter band nearby can outweigh that state.", "The rest of the states lies in shells that aren't named, such as most elements' outer s, or in no orbital, as between the atoms. Most metals' empty p shells aren't projected on, so their neighbours' counts and shares take in part of that weight.", "These states are calculated without spin–orbit coupling, which would split Rb 4p and Sn 5p."], "caution": "The crystal's structure or ground state is in some doubt; see the notes after the results.", "values": {"filled_shells": {"Rb 4p": {"electrons_per_atom": 6.0, "centre_eV": -12.07, "lower_mark_eV": -12.3, "upper_mark_eV": -11.6}, "Sn 5s": {"electrons_per_atom": 1.5, "centre_eV": -7.18, "lower_mark_eV": -11.8, "upper_mark_eV": -2.8}, "Sn 5p": {"electrons_per_atom": 2.3, "centre_eV": null, "lower_mark_eV": null, "upper_mark_eV": -1.1}, "As 4s": {"electrons_per_atom": 1.7, "centre_eV": -10.69, "lower_mark_eV": -12.4, "upper_mark_eV": -5.3}, "As 4p": {"electrons_per_atom": 3.7, "centre_eV": -2.85, "lower_mark_eV": -6.6, "upper_mark_eV": -1.1}}, "shares_within_0.3_eV_of_the_valence_band_top_percent": {"As 4p": 48, "Sn 5p": 33, "Sn 5s": 13, "As 4s": 3, "the rest": 3}, "shares_within_0.3_eV_of_the_conduction_band_bottom_percent": {"As 4p": 32, "Sn 5p": 25, "Sn 5s": 22, "As 4s": 10, "the rest": 12}, "shares_of_the_highest_filled_state_percent": {"As 4p": 51, "Sn 5p": 31, "Sn 5s": 13, "As 4s": 2, "the rest": 3}, "shares_of_the_lowest_empty_state_percent": {"As 4p": 30, "Sn 5s": 25, "Sn 5p": 18, "As 4s": 13, "the rest": 13}}, "structure": {"cell": {"a": 10.403, "b": 4.109, "c": 19.617}, "sites": [["Rb", "4c", 0.2132, 0.25, 0.0407], ["Sn", "4c", 0.0197, 0.25, 0.6237], ["Sn", "4c", 0.3214, 0.25, 0.3485], ["Sn", "4c", 0.397, 0.25, 0.7411], ["As", "4c", 0.0254, 0.25, 0.877], ["As", "4c", 0.1222, 0.25, 0.4283], ["As", "4c", 0.2641, 0.25, 0.2184]], "relaxed_in": "r²SCAN+rVV10", "starting_structure": "a calculated one from the Materials Project"}, "ground_state": {"method": "r²SCAN+rVV10", "program": "our DFT code", "energy_above_hull_meV_per_atom": 0, "magnetic_order": "none"}, "notes_on_the_results": {"notes": ["Part of Sn 5p lies far down, among the s bands, which pull its lower mark down to −10.7 eV, and can pull its centre too, which comes out at −3.68 eV, so neither is given as a value.", "The highest energy at which Rb 4p holds most of the states is −11.85 eV, with no empty range between that and the next filled states.", "The remaining notes are on the crystal's structure and ground state.", "At its size, the gap in r²SCAN+rVV10 is typically 20 to 40% too narrow, by our tests, and can be under half the real one."]}, "run_times": {"this_property": ["Our DFT code, r²SCAN+rVV10 single point with density of states (28 atoms, 63 k-points, 252-point k-mesh for the density of states): 2.0 min on 16 vCPUs (AMD EPYC)."]}}